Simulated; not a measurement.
{"formula": "Y6AuTe3Se2", "space_group": "C2/m", "property": "Mössbauer parameters", "of": {"nucleus": "197Au"}, "method": {"name": "r²SCAN+rVV10", "program": "dft", "known_error": "Those of linear gold(I) were 11 to 38% too small, and those of square-planar gold(III) up to 1.9 mm/s off, most of all where the measured one is near zero."}, "notes": ["Spin–orbit coupling is left out, which can move the gradients at and beside Au and Te. In our tests it moved some heavy elements' by next to nothing, and Bi's in Bi₂Se₃ by over half.", "The line was fitted to shifts from −1.47 to +2.45 mm/s, so one outside that range may be further off."], "values": {"sites": {"Au": {"isomer_shift_mm_per_s": null, "quadrupole_splitting_mm_per_s": 0.35}}}, "structure": {"cell": {"a": 7.313, "b": 12.62, "c": 7.405, "beta": 108.98}, "sites": [["Y", "4i", 0.2477, 0, 0.7732], ["Y", "8j", 0.2358, 0.1619, 0.2233], ["Au", "2a", 0, 0, 0], ["Te", "2d", 0, 0.5, 0.5], ["Te", "4h", 0, 0.1718, 0.5], ["Se", "4g", 0, 0.3347, 0]], "relaxed_in": "r²SCAN+rVV10", "starting_structure": "a calculated one from the Alexandria database"}, "ground_state": {"method": "r²SCAN+rVV10", "program": "dft", "energy_above_hull_meV_per_atom": 0, "magnetic_order": "none"}, "notes_on_the_results": {"notes": ["The parameters are for atoms at rest. Velocities are for the γ ray of 77.3 keV. The splitting has the sign of eQVzz, for the ground level's tabulated quadrupole moment Q of +547 mb (Stone, IAEA, INDC(NDS)-0833, 2021).", "At Au the isomer shift comes out as +7.97 mm/s.", "At Au, a coarser mesh of k-points changes the quadrupole splitting by 0.12 mm/s.", "So its gradient, in 10²¹ V/m², isn't given as a value: Vzz = +3.30 along b and η = 0.18.", "By Löwdin's projections in the DFT code, Au's d orbitals hold 9.45 electrons, and dxy + dx²−y² − (dxz + dyz)/2 − dz² is +0.01, with z along the axis of Vzz. These counts move charge from anions to cations, so they compare only between sites with like neighbours, and to about 0.03 electron. A positive imbalance makes Vzz more positive, but uneven p orbitals, which aren't counted, often outweigh it.", "The isomer shift is against a source in Pt, from the density at the nucleus by a straight line that is fitted to the measured shifts of 12 sites. It misses those by nearly a fifth of their range, so the shift isn't given as a value."]}, "run_times": {"this_property": ["r²SCAN+rVV10 single point with electric field gradients (12 atoms, 576 k-points): 3.8 min on 4 vCPUs (Intel Xeon).", "r²SCAN+rVV10 single point with electric field gradients on a coarser k-mesh as a check (12 atoms, 288 k-points): 61 s on 4 vCPUs (Intel Xeon).", "r²SCAN+rVV10 single point (12 atoms, 288 k-points): 30 s on 16 vCPUs (AMD EPYC).", "Together these used 27 vCPU-minutes."]}}